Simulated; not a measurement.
{"formula": "SnGe3Te4", "space_group": "Pmmm", "property": "surface energy and work function", "of": {"face": "(0 0 1)", "termination": "half a plane of SnTe, with GeTe at 2.20 Å beneath it as cut"}, "method": {"name": "r²SCAN+rVV10 on a slab", "program": "dft", "known_error": "In our r²SCAN tests, work functions were 0.2 eV too low on average and up to 0.7 (37 faces of 16 crystals), and five elements' mean surface energies within 21% of measurement; compounds' are untested."}, "notes": ["The surface stress is rough: in our test on one face of a metal, it went from 0.8 to 1.9 N/m with the mesh and the thickness.", "The cut leaves half of one plane on each side, and a face that ends in a whole plane can have very different values.", "The cut breaks 7.7 Ge–Te (3.04 Å) and 7.7 Sn–Te (3.10 Å) bonds per nm², for the two new faces together.", "The slab is bare and stoichiometric. A learned potential (PET-OMat) chose its cut and starting positions, from which r²SCAN+rVV10 relaxed it, with its middle held. A reconstruction may have been missed, and no other thickness was tried.", "The values leave out spin–orbit coupling."], "caution": "Some of these results are doubtful; see the notes after them.", "values": {"surface_energy_J_per_m2": 0.45, "work_function_eV": null, "tensile_surface_stress_averaged_over_directions_N_per_m": 0.0, "outer_atoms_move_out_from_slab_middle_A": {"Sn": -0.19, "Te": -0.13}}, "structure": {"cell": {"a": 4.267, "b": 6.049, "c": 8.554}, "sites": [["Sn", "1a", 0, 0, 0], ["Ge", "1c", 0, 0, 0.5], ["Ge", "2t", 0.5, 0.5, 0.2531], ["Te", "1e", 0, 0.5, 0], ["Te", "1g", 0, 0.5, 0.5], ["Te", "2s", 0.5, 0, 0.2622]], "relaxed_in": "r²SCAN+rVV10", "starting_structure": "a calculated one from the Alexandria database", "slab": {"atoms": 32, "thickness_A": 17.1, "surface_cell": {"a": 6.05, "b": 8.53, "gamma": 90.0}}}, "ground_state": {"method": "r²SCAN+rVV10", "program": "dft", "energy_above_hull_meV_per_atom": 53, "magnetic_order": "none"}, "notes_on_the_results": {"notes": ["The crystal has next to no gap, but the slab has one of 0.26 eV, and its Fermi level is taken at the middle of that. So its levels are unreliable, and aren't given as values.", "Relaxed in a learned potential, the crystal itself gains a little by distorting, which may have lowered this surface energy by up to 0.03 J/m².", "Another cut of this face gives 0.46 J/m², as the mean of its two sides.", "Another cut of this face gives 0.43 J/m².", "The remaining notes are on the crystal's structure and ground state.", "Another structure of this formula, one from Alexandria in space group Pmn2_1, lies 13 meV per atom below the crystal.", "The ground state's bands, in r²SCAN+rVV10, touch or overlap only slightly, and that functional can close a real gap."]}, "run_times": {"this_property": ["The learned potential PET-OMat, first guess at the structure, which DFT may not use (8 atoms): 15 s on 4 vCPUs (Intel Xeon).", "The learned potential PET-OMat, screening and relaxations of candidate slabs, 4 runs (at most 128 atoms): from 26 s (1 face) to 2.3 min (13 faces) on 16 vCPUs, summing to 4.2 min.", "r²SCAN+rVV10 relaxation in a fixed cell, 6 runs (cell with vacuum): from 26 s (16 atoms, 54 k-points, 4 steps) to 51 s (32 atoms, 18 k-points, 5 steps) on 16 vCPUs (AMD EPYC), summing to 4.1 min.", "r²SCAN+rVV10 single point, 10 runs: from 12 s (8 atoms, 1,008 k-points) to 47 s (32 atoms, 63 k-points, cell with vacuum) on 16 vCPUs (AMD EPYC), summing to 4.9 min.", "r²SCAN+rVV10 single point with band energies, 6 runs (cell with vacuum): from 37 s (16 atoms, 117 k-points, bands at 26 k-points) to 61 s (24 atoms, 63 k-points, bands at 16 k-points) on 16 vCPUs (AMD EPYC), summing to 5.0 min.", "Together these used 4.9 vCPU-hours.", "These runs were for 6 cuts of its faces together."]}}